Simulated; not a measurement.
{"formula": "PbCPH6Cl3", "space_group": "Pm", "property": "relaxed structure and formation energy", "method": {"name": "r²SCAN+rVV10", "program": "dft", "known_error": "On molecular and organic crystals with hydrogen in our tests, none with a Hubbard U, it put 14 formation energies 0.1 eV per atom below their measured enthalpies, and made volumes 5% too small, on average. Its competing phases and elements may have used any of our builds. Put on one zero, their energies agreed within 0.13 meV per atom in nine of ten, but about one magnetic run in fifty ended in another state."}, "notes": ["A learned potential took the relaxation's first steps, and DFT finished it. No distortion of lower symmetry was looked for, except any that an order of spins or orbitals brings, so the crystal may be unstable against one.", "The values with spin–orbit coupling rest on a further run, with no atom moved. All the others leave it out. In our tests on four compounds of Pb, formation energies lay 0.12 eV per atom below measured enthalpies on average without the coupling, and 0.03 below with it.", "The hull is built from a list of measured and predicted phases of these elements, in the same method. Most of those were relaxed by a learned potential and then loosely by DFT, which in a few left the potential's cell as it was.", "Without spin–orbit coupling, which lowers free atoms of Tl, Pb, Bi and Po, the cohesive energy is too high.", "The formation energy leaves out zero-point energy, which matters with so much hydrogen.", "A label such as H1 counts that element's sites, in the structure's order.", "Our list of phases has no other structure of this formula, so none was compared.", "Without spin–orbit coupling, the gap in r²SCAN+rVV10 of a halide of Tl or Pb is typically about 10% too narrow.", "With spin–orbit coupling a gap in r²SCAN+rVV10 is usually too narrow, so it needn't be nearer the real one than the gap without."], "values": {"formation_energy_eV_per_atom": -0.596, "energy_above_hull_meV_per_atom": 10, "cohesive_energy_eV_per_atom": 3.29, "band_gap_eV": 2.7, "gap_is_direct": true, "least_direct_gap_eV": 2.7, "density_g_per_cm3": 3.16, "volume_Å3_per_atom": 15.87, "magnetic_order": "none", "formation_energy_with_spin_orbit_eV_per_atom": -0.57, "band_gap_with_spin_orbit_eV": 1.59, "least_direct_gap_with_spin_orbit_eV": 1.62, "dimensions_of_bonding": 3, "is_polar": true, "nearest_neighbours_Å": {"C–H": 1.09, "P–H": 1.39, "H–Cl": 2.42, "Pb–Cl": 2.76}, "neighbours": {"Pb": "6 Cl at 2.76 to 3.02 Å [PbCl₆ octahedron, angles 82 to 106°]", "C": "3 H at 1.09 Å and 1 P at 1.78 Å", "P": "3 H (1 at 1.39 and 2 at 1.40 Å) and 1 C at 1.78 Å", "H1 and H3": "1 C at 1.09 Å", "H2 and H4": "1 P at 1.39 to 1.40 Å", "Cl1": "2 H at 2.42 Å (94° apart) and 2 Pb at 2.82 and 2.92 Å (Pb–Cl–Pb 173°)", "Cl2": "2 Pb at 2.76 and 3.02 Å (169° apart)", "Cl3": "1 H at 2.85 Å (bonded to another atom) and 2 Pb at 2.91 Å (Pb–Cl–Pb 174°)"}, "lowest_mixture_of_other_formulas": [{"formula": "PH4Cl", "space_group": "P4/nmm", "share_of_atoms": 0.375, "formation_energy_eV_per_atom": -0.321, "structure_is_by_analogy": true}, {"formula": "C4H12PCl", "space_group": "P6_3mc", "share_of_atoms": 0.375, "formation_energy_eV_per_atom": -0.318, "structure_is_by_analogy": true}, {"formula": "PbCl2", "space_group": "Pnma", "share_of_atoms": 0.25, "formation_energy_eV_per_atom": -1.464, "structure_is_from": "the Materials Project"}], "energy_above_that_mixture_meV_per_atom": 10}, "structure": {"cell": {"a": 5.731, "b": 5.821, "c": 5.751, "beta": 97}, "sites": [["Pb", "1a", 0, 0, 0], ["C", "1b", 0.3804, 0.5, 0.6], ["P", "1b", 0.5936, 0.5, 0.3994], ["H", "1b", 0.2066, 0.5, 0.4996], ["H", "1b", 0.8196, 0.5, 0.5205], ["H", "2c", 0.4037, 0.3463, 0.7087], ["H", "2c", 0.5689, 0.3054, 0.2549], ["Cl", "1a", 0.5055, 0, 0.9682], ["Cl", "1a", 0.952, 0, 0.517], ["Cl", "1b", 0.9917, 0.5, 0.0253]], "relaxed_in": "r²SCAN+rVV10", "before_relaxation": {"source": "a calculated one from the Alexandria database", "space_group": "Pm", "cell": {"a": 5.901, "b": 5.88, "c": 5.975, "beta": 96.27}, "sites": [["Pb", "1a", 0, 0, 0], ["C", "1b", 0.4045, 0.5, 0.6074], ["P", "1b", 0.6068, 0.5, 0.405], ["H", "1b", 0.233, 0.5, 0.5158], ["H", "1b", 0.8292, 0.5, 0.5141], ["H", "2c", 0.4289, 0.3469, 0.7125], ["H", "2c", 0.578, 0.3056, 0.2658], ["Cl", "1a", 0.492, 0, 1], ["Cl", "1a", 0.9486, 0, 0.5449], ["Cl", "1b", 0.9954, 0.5, 0.0404]]}}, "notes_on_the_results": {"notes": ["Through its 6 Cl, Pb shares corners with 6 Pb (Pb–Cl–Pb 169 to 174°). That count leaves out C and P.", "The crystal's strongest bonds, judged by their lengths, formed layers before its relaxation, and now form a three-dimensional network. A bond that joins them, Pb–Cl, has shortened from 3.30 to 3.02 Å.", "The formation energy is relative to fcc Pb, graphite, black P (measured enthalpies usually start from red P or else from white P, which lies higher), H₂ molecules and Cl₂ molecules.", "No moments survive from a start with parallel spins.", "The band gap is direct, at the zone-boundary point k = (0.5, 0.5, −0.5). Here k is in the reciprocal axes of the conventional cell."]}, "run_times": {"relaxation_and_ground_state": ["The learned potential PET-MAD, first guess at the structure, which DFT may not use (12 atoms): 17 s on 4 vCPUs (AMD EPYC).", "r²SCAN+rVV10 single point, 2 runs (12 atoms): 8 s (36 k-points) and 17 s (48 k-points, spin-polarised) on 4 vCPUs (Intel Xeon).", "r²SCAN+rVV10 relaxation, 2 runs (12 atoms): 19 s (48 k-points, 9 steps) and 21 s (200 k-points, 5 steps) on 16 vCPUs (Intel Xeon).", "r²SCAN+rVV10 single point with band energies (12 atoms, 48 k-points, bands at 125 k-points): 16 s on 16 vCPUs (Intel Xeon).", "r²SCAN+rVV10 single point with band energies (12 atoms, 48 k-points, bands at 30 k-points): 15 s on 4 vCPUs (Intel Xeon).", "r²SCAN+rVV10+SOC single point with band energies, 2 runs (12 atoms, 36 k-points): 11 s (bands at 13 k-points) and 20 s (with a search for the band edges over many further k-points) on 16 vCPUs (Intel Xeon).", "Together these used 27 vCPU-minutes."]}}